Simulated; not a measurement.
{"formula": "LiAlO2", "space_group": "R-3m", "property": "relaxed structure and formation energy", "method": {"name": "r²SCAN", "program": "dft", "known_error": "On oxides and halides in our tests, it missed measured formation enthalpies by 0.07 eV per atom and volumes by 1% on average. Its competing phases and elements may have used any of our builds. Put on one zero, their energies agreed within 0.13 meV per atom in nine of ten, but about one magnetic run in fifty ended in another state."}, "notes": ["A learned potential took the relaxation's first steps, and DFT finished it. No distortion of lower symmetry was looked for, except any that an order of spins or orbitals brings, so the crystal may be unstable against one.", "The hull is built from a list of measured and predicted phases of these elements, in the same method. Most of those were relaxed by a learned potential and then loosely by DFT, which in a few left the potential's cell as it was.", "The measured crystal that matches it was made under high pressure, and may be only metastable at normal pressure.", "The formation energy is relative to bcc Li, fcc Al and O₂ molecules.", "The gap in r²SCAN is typically 20 to 30% too narrow, by our tests."], "values": {"formation_energy_eV_per_atom": -2.968, "energy_above_hull_meV_per_atom": 0, "cohesive_energy_eV_per_atom": 5.68, "band_gap_eV": 7.47, "gap_is_direct": false, "least_direct_gap_eV": 7.6, "density_g_per_cm3": 3.42, "volume_Å3_per_atom": 7.99, "magnetic_order": "none", "dimensions_of_bonding": 3, "is_polar": false, "nearest_neighbours_Å": {"Al–O": 1.91, "Li–O": 2.1}, "neighbours": {"Li": "6 O at 2.10 Å [LiO₆ octahedron, angles 83 to 97°]", "Al": "6 O at 1.91 Å [AlO₆ octahedron, angles 86 to 94°]", "O": "3 Al at 1.91 Å and 3 Li at 2.10 Å"}, "shortest_distances_of_other_pairs_Å": {"Li–Li": 2.8, "Al–Al": 2.8, "Li–Al": 2.86}, "lowest_mixture_of_other_formulas": [{"formula": "LiAl5O8", "space_group": "P4_332", "share_of_atoms": 0.583, "formation_energy_eV_per_atom": -3.235, "structure_is_from": "the Materials Project"}, {"formula": "Li5AlO4", "space_group": "Pbca", "share_of_atoms": 0.417, "formation_energy_eV_per_atom": -2.396, "structure_is_from": "the Materials Project"}], "energy_above_that_mixture_meV_per_atom": -82}, "measured": ["Measured at an unlisted temperature: a = 2.800 Å and c = 14.216 Å (Marezio and Remeika, Journal of Chemical Physics, 1966; COD 9009880). That crystal was made under high pressure. The relaxed volume is 0.6% smaller. In the measured cell, the relaxed fractional coordinates put every atom within 0.02 Å of its measured place.", "Measured: density 3.41 g/cm³ (α).", "Measured: density 3.4 g/cm³ (α, theoretical density).", "Measured: density 3.401 g/cm³ (α).", "Measured on LiAlO2 (P41212): formation enthalpy -1190 kJ/mol (298 K, Kubaschewski's thermochemical tables).", "Measured on LiAlO2 (P41212): formation enthalpy -1188 kJ/mol (298.15 K, isoperibol solution calorimetry).", "Measured on LiAlO2 (phase not stated): formation enthalpy -1188.7 kJ/mol, or -3.0799 eV/atom (298 K).", "Measured on LiAlO2 (P41212): volume 10.52 Å³/atom (diffraction)."], "structure": {"cell": {"a": 2.797, "c": 14.162}, "sites": [["Li", "3a", 0, 0, 0], ["Al", "3b", 0, 0, 0.5], ["O", "6c", 0, 0, 0.2385]], "relaxed_in": "r²SCAN", "before_relaxation": {"source": "a measured one from the Crystallography Open Database", "space_group": "R-3m", "cell": {"a": 2.8, "c": 14.216}, "sites": [["Li", "3a", 0, 0, 0], ["Al", "3b", 0, 0, 0.5], ["O", "6c", 0, 0, 0.2375]]}}, "notes_on_the_results": {"notes": ["Through its 6 O, Li shares edges with 6 Li and 6 Al, and corners with 6 Al. Through its 6 O, Al shares edges with 6 Li and 6 Al, and corners with 6 Li.", "Another structure of this formula, one built by analogy with a form of LiGaO₂, in space group Pna2_1, lies 5 meV per atom above the crystal, which counts as a tie, and its volume is about 26% larger.", "The relaxed crystal is itself among the listed phases, one from the Materials Project, and the Materials Project or the COD lists a sample in its space group.", "No moments survive from a start with parallel spins.", "The band gap is indirect, from a point near k = (0.08, 0.08, 0) to Γ. The least direct gap lies at Γ. Here k is in the reciprocal axes of the conventional cell."]}, "run_times": {"relaxation_and_ground_state": ["The learned potential PET-MAD, first guess at the structure, which DFT may not use (4 atoms): 11 s on 4 vCPUs (AMD EPYC).", "r²SCAN single point, 2 runs (4 atoms): 3 s (256 k-points, spin-polarised) and 3 s (1,323 k-points) on 4 vCPUs (AMD EPYC).", "r²SCAN relaxation (4 atoms, 256 k-points, 5 steps): 6 s on 4 vCPUs (Intel Xeon Platinum 8488C).", "r²SCAN single point with band energies, 2 runs (4 atoms, 256 k-points): 3 s (bands at 14 k-points) and 4 s (bands at 181 k-points) on 4 vCPUs.", "Together these used 2.0 vCPU-minutes."]}}